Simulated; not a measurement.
{"formula": "CsCdBr3", "space_group": "Pm-3m", "property": "orbital make-up of the electronic states", "method": {"name": "r²SCAN+rVV10, with Löwdin's projections of the states", "program": "our DFT code", "known_error": "In our tests on 61 crystals, our DFT code and VASP agreed within 0.05 eV on a centre and 1 point on a share nine times in ten, but another choice of orbitals often changes a share by 10 to 60% of itself, and typically moves a centre by 0.1 eV, or by 0.3 for an early metal's d and 0.7 for a metal's p."}, "notes": ["Our DFT code projects the states on free atoms' orbitals, made orthogonal by Löwdin's method, and our own script averages over energy, so counts and shares are approximate.", "A shell's centre is the mean energy of the middle 80% of its filled states, over all its element's atoms, and its marks are the means around their 10% and 90% points. Its count includes its share of the bonds, so a formally empty shell has one too.", "In our tests against measurement (in arXiv:1505.05245 and arXiv:2007.11150), r²SCAN put the d states of Zn and Cd 1.6 to 3.2 eV too high.", "Energies are from the valence-band top, and states are counted down to −17 eV. A shell may have gaps between its marks, so its centre is a mean and needn't be a level. Weight in a distant band can pull a mark far out, and the centre too.", "The shares of the highest filled and the lowest empty state are means over any states that are degenerate with them. Those within 0.3 eV can differ, since a flatter band nearby can outweigh that state.", "The empty d shell of Cs isn't projected on, so the other atoms' shares take in part of that weight.", "These states are calculated without spin–orbit coupling, which would split Br 4p and Cs 5p.", "The remaining notes are on the crystal's structure and ground state.", "A real form can lie above another if it is made at high pressure or temperature. DFT can also misrank two forms, as r²SCAN puts rutile above anatase, and hcp Co above bcc.", "The gap of a halide in r²SCAN+rVV10 is typically 25 to 35% too narrow, by our tests."], "caution": "Some of these results are doubtful; see the notes after them.", "values": {"filled_shells": {"Cs 5p": {"electrons_per_atom": 6.0, "centre_eV": -6.47, "lower_mark_eV": -6.5, "upper_mark_eV": -6.4}, "Cd 4d": {"electrons_per_atom": 10.0, "centre_eV": -7.29, "lower_mark_eV": -7.5, "upper_mark_eV": -7.1}, "Br 4p": {"electrons_per_atom": 5.7, "centre_eV": -1.17, "lower_mark_eV": -3.1, "upper_mark_eV": -0.3}}, "shares_within_0.3_eV_of_the_valence_band_top_percent": {"Br 4p": 97, "Cd 4d": 2, "the rest": 1}, "shares_within_0.3_eV_of_the_conduction_band_bottom_percent": {"Br 4p": 6, "the rest": 94}, "shares_of_the_highest_filled_state_percent": {"Br 4p": 92, "Cd 4d": 8}, "shares_of_the_lowest_empty_state_percent": {"the rest": 100}}, "structure": {"cell": {"a": 5.494}, "sites": [["Cs", "1a", 0, 0, 0], ["Cd", "1b", 0.5, 0.5, 0.5], ["Br", "3c", 0, 0.5, 0.5]], "relaxed_in": "r²SCAN+rVV10", "starting_structure": "a calculated one from the Materials Project"}, "ground_state": {"method": "r²SCAN+rVV10", "program": "our DFT code", "energy_above_hull_meV_per_atom": 18, "magnetic_order": "none"}, "notes_on_the_results": {"notes": ["The highest energy at which Cs 5p holds most of the states is −6.40 eV, and the next band begins 1.45 eV above that.", "At the conduction-band bottom the band is so light that few k-points lie near it, so the shares within 0.3 eV of it may be off by 10 points.", "The rest of the states lies in shells that aren't named, such as most elements' outer s, or in no orbital, as between the atoms. At the conduction-band bottom it is so large that the named shells are a poor description. Most metals' empty p shells aren't projected on, so their neighbours' counts and shares take in part of that weight.", "The remaining notes are on the crystal's structure and ground state.", "The crystal lies 18 meV per atom above another structure of this formula, one from the Materials Project in space group P6_3/mmc."]}, "run_times": {"this_property": ["Our DFT code, r²SCAN+rVV10 single point with density of states (5 atoms, 5×5×5 k-mesh, 10×10×10 k-mesh for the density of states): 13 s on 4 vCPUs (AMD EPYC)."]}}